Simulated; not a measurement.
{"formula": "AgBi2PuO8", "space_group": "C2/m", "property": "orbital make-up of the electronic states", "method": {"name": "r²SCAN, with Löwdin's projections of the states", "program": "our DFT code", "known_error": "In our tests on 61 crystals, our DFT code and VASP agreed within 0.05 eV on a centre and 1 point on a share nine times in ten, but another choice of orbitals often changes a share by 10 to 60% of itself, and typically moves a centre by 0.1 eV, or by 0.3 for an early metal's d and 0.7 for a metal's p."}, "notes": ["Our DFT code projects the states on free atoms' orbitals, made orthogonal by Löwdin's method, and our own script averages over energy, so counts and shares are approximate.", "A shell's centre is the mean energy of the middle 80% of its filled states, over all its element's atoms, and its marks are the means around their 10% and 90% points. Its count includes its share of the bonds, so a formally empty shell has one too.", "What a shell has below the lowest energy that is counted, as in the 2s bands of N, O and F, is left out, so its count can be short.", "Energies are from the Fermi level, and states are counted down to −12 eV, or −17 for Bi 6s. A shell may have gaps between its marks, so its centre is a mean and needn't be a level. Weight in a distant band can pull a mark far out, and the centre too.", "In reality the 5f states of Pu are much changed by spin–orbit coupling and by correlation, which are left out, so their figures are only a rough guide.", "Densities of states are of both spins, and are converged to about 5%, except beside narrow peaks and in dips. Those at the Fermi level are averaged over about 0.1 eV, so beside a steep edge they take in its tail.", "The rest of the states lies in shells that aren't named, such as most elements' outer s, or in no orbital, as between the atoms. Most metals' empty p shells aren't projected on, so their neighbours' counts and shares take in part of that weight.", "The d shell of Pu is wide enough to take in part of the neighbours' states, so its weight in the filled states and at the Fermi level can be too high.", "These states are calculated without spin–orbit coupling, which would split Bi 6p.", "The remaining notes are on the crystal's structure and ground state.", "A partly filled 5f shell has several states in r²SCAN, and a calculation can end in one that is up to 0.1 eV per atom above the lowest, with another gap and another ranking of the magnetic orders.", "r²SCAN puts the filled 5f levels of plutonium too high and the empty ones too low, which can close a gap.", "Without a U, r²SCAN can turn an insulating oxide or halide with moments into a metal.", "r²SCAN can give a metal moments that are too large, or that the real one lacks, and can choose the wrong order."], "caution": "The crystal's structure or ground state is in some doubt; see the notes after the results.", "values": {"filled_shells": {"Ag 4d": {"electrons_per_atom": 9.1, "centre_eV": -4.44, "lower_mark_eV": -6.1, "upper_mark_eV": -2.0}, "Bi 6s": {"electrons_per_atom": 1.7, "centre_eV": -8.58, "lower_mark_eV": -10.3, "upper_mark_eV": -1.1}, "Bi 6p": {"electrons_per_atom": 1.2, "centre_eV": -4.36, "lower_mark_eV": -6.0, "upper_mark_eV": -2.2}, "Pu 6d": {"electrons_per_atom": 1.6, "centre_eV": -4.53, "lower_mark_eV": -6.1, "upper_mark_eV": -2.8}, "Pu 5f": {"electrons_per_atom": 4.8, "centre_eV": -2.65, "lower_mark_eV": -4.5, "upper_mark_eV": -1.1}, "O 2p": {"electrons_per_atom": 4.7, "centre_eV": -3.31, "lower_mark_eV": -5.7, "upper_mark_eV": -1.5}}, "states_at_the_fermi_level_per_eV_per_atom": 0.067, "mean_states_per_eV_per_atom_in_ranges_from_the_fermi_level": {"−1.5 to 0 eV": 0.34, "−0.3 to 0 eV": 0.15, "0 to 0.3 eV": 0.06, "0 to 1.5 eV": 0.44}, "shares_at_the_fermi_level_percent": {"O 2p": 57, "Ag 4d": 13, "Bi 6s": 12, "Pu 5f": 7, "Bi 6p": 4, "Pu 6d": 1, "the rest": 5}, "states_at_the_fermi_level_per_eV_per_atom_of_its_element": {"Ag 4d": 0.11, "Bi 6s": 0.05, "Bi 6p": 0.018, "Pu 6d": 0.007, "Pu 5f": 0.056, "O 2p": 0.057}}, "structure": {"cell": {"a": 7.432, "b": 6.912, "c": 7.195, "beta": 94.03}, "sites": [["Ag", "2a", 0, 0, 0], ["Bi", "4i", 0.4556, 0, 0.2343], ["Pu", "2c", 0, 0, 0.5], ["O", "4g", 0, 0.2948, 0], ["O", "4h", 0, 0.284, 0.5], ["O", "4i", 0.1626, 0, 0.2384], ["O", "4i", 0.1987, 0, 0.6642]], "relaxed_in": "r²SCAN", "starting_structure": "a calculated one from the Alexandria database"}, "ground_state": {"method": "r²SCAN", "program": "our DFT code", "energy_above_hull_meV_per_atom": 74, "magnetic_order": "antiferromagnetic", "kind_of_order_is_decided_in_this_method": false}, "notes_on_the_results": {"notes": ["Within 1.5 eV of the Fermi level the density of states, per eV and atom and averaged over about 0.1 eV, is highest (1.14) at the lower end of that range. Within 1.5 eV of the Fermi level it is lowest (0.053) at +0.05 eV.", "The remaining notes are on the crystal's structure and ground state.", "The ground state's moments on plutonium are the spins alone, without the orbital moments that spin–orbit coupling brings. The real moments on plutonium, and their order, may be quite different, or they may vanish.", "The magnetic order is undecided, since the lowest states are too close to rank with confidence."]}, "run_times": {"this_property": ["Our DFT code, r²SCAN single point with density of states (24 atoms, 140 k-points, 819-point k-mesh for the density of states, spin-polarised): 11 min on 16 vCPUs (Intel Xeon)."]}}